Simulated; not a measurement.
{"film": "amorphous In–Ga–Zn oxide (In:Ga:Zn = 1:3:6)", "defect": "two added H, from a split H₂", "method": "Plane-wave PAW DFT in VASP 6.6.1, with the potentials In_d, Ga_d_GW, Zn, O and H, at 450 eV, in a periodic amorphous cell of about 72 metal atoms, made self-consistent at the one k-point (¼, ¼, ¼). Each run begins with a rough one in PBEsol, which in a charged cell gives a BRMIX warning, as it starts from neutral atoms. Every run is a single point at a structure that r²SCAN relaxed in our DFT code, in a cell that a learned potential had quenched. A defect's structure is a minimum from a search about one site. It needn't be the lowest there, nor its charge the stable one. The cell has one defect for about 100 O, and a uniform background cancels any charge. Its O are matched to the perfect film's by the least movement, which also names any vacant site, and a distance from the defect is from the nearest of that site and its H. r²SCAN and LAK are meta-GGAs, and HSE06 is a screened hybrid. A quadrupole coupling, as NMR sees it, is C_Q = eQV_zz/h, where V_zz is the largest principal value in size of the electric field gradient at the nucleus, with the atoms at rest and no spin. η is that tensor's asymmetry, from 0 to 1, and near 1 the sign of C_Q means little. Q is 2.85783 for ²H, −25.58 for ¹⁷O, 772 for ¹¹⁵In, 107 for ⁷¹Ga and 122 for ⁶⁷Zn, in mb (Pyykkö, Mol. Phys. 116, 1328, 2018), the last good to 8%. The cores are frozen, so their polarisation is left out. The atoms described are any H, any hydroxyl's O, the nearest metal to any H on metal and, where electrons are trapped, the nearby metal or pair of metals whose spheres gain most s electrons in r²SCAN. Beside an H, those must also match the metals that hold the electrons in our DFT code. If that leaves no O or no metal, the most changed one is added, which is that within 4 Å whose 1s level the defect moves most, up or down. In, Ga and Zn count as bonded to O within 2.65, 2.35 and 2.5 Å, and to H within 2.45, 2.2 and 2.25, and H to O within 1.3.", "film's_making": "The film is modelled by 8 cubic, periodic and stoichiometric cells of 154 atoms, with no surface and no hydrogen of their own. A learned potential cooled each from a melt, at 10 K/ps from 1,900 to 700 K, at no pressure. r²SCAN relaxed the cells to zero pressure, though a cube keeps a shear stress of about 1 GPa, and aged them: it put a vacancy (neutral, and +2) or a proton at each O, or a hydride beside each metal atom, relaxed, undid that and relaxed again, and kept any form that was over 0.04 eV lower with no O–O or metal–metal bond. A wider search can still find lower ones. A sputtered or ALD film isn't made so, and its structure may differ.", "known_errors": "Against PySCF's r²SCAN with all electrons in 11 small molecules, the gradients at In, Ga and Zn were on average 10 to 12% too small with the usual potentials, and 2 to 4% with semicore ones, which free the next s and p shells. With either they were about 4% too small at O, and 3% too large at H. In four cells of amorphous InGaZnO₄, semicore potentials raised In's by 10%, Ga's by 9% and Zn's by 4%. No value here is corrected for that. In five defects' cells with the usual potentials, a cutoff of 600 eV or four k-points moved an element's in r²SCAN by under 1% on average. No larger cell was tried, and no second code has repeated a film.", "lab_check": "Against seven measured couplings of Zn, Ga and O in crystalline oxides and hydroxides, r²SCAN's median miss was 20%, which misses our bar of 15%, LAK's 20% and HSE06's 18%. r²SCAN's were 20 to 26% too small at three Ga, 43% at the one Zn, and up to 17% too large at three O. With semicore potentials, which we tried afterwards, its median miss was 18%. We found none at In or H, or in a film.", "series": "Quadrupole couplings: split H₂ molecules in amorphous In–Ga–Zn oxide (In:Ga:Zn = 1:3:6)", "cell": {"name": "cell 5, site 142", "atoms_with_no_defect": "In7 Ga21 Zn42 O84", "side_Å": 12.36, "film's_density_g/cm³": 5.44}, "charge": "0", "hydrogen_is": "one H on metal and a hydroxyl", "atoms_within_4_Å_of_the_defect_or_described_below,_by_their_numbers_in_this_cell,_xyz_in_Å": "H 154: 0.00 0.00 0.00; H 155: -0.20 1.17 0.49; O 110: 0.18 -0.80 -0.58; Zn 33: -1.40 2.34 0.65; Zn 34: 1.32 2.13 0.44; Ga 15: -0.74 -0.41 -2.18; O 128: 0.35 3.09 1.82; Zn 50: -0.43 -2.35 0.76; In 0: 2.45 -0.97 -0.52; O 153: -2.15 -1.49 1.16; O 89: -3.02 1.34 -0.15; O 102: -1.48 3.41 -0.99; O 90: 2.81 0.99 -0.02; O 147: 1.64 2.93 -1.30; O 151: 1.97 -2.24 1.02; O 122: -2.49 -0.95 -1.73; Zn 39: -0.07 2.87 -2.22; O 123: -0.79 1.22 -2.90; Ga 20: -3.23 -0.49 0.13; O 142: -0.91 1.06 3.74; Ga 10: 0.15 2.59 3.59; O 97: -2.70 2.98 2.00; O 126: 2.46 -0.89 -2.60; O 99: -0.24 -1.91 -3.16; Zn 47: -2.70 1.45 3.29; Zn 52: -3.10 2.43 -1.81; O 121: -1.22 -3.73 -0.43", "nuclei": [{"nucleus": "²H of atom 154", "is": "a hydroxyl's H", "neighbours_(and_how_many_O_each_metal_has)": "nearest O at 1.005 and 2.85 Å; its O has Ga at 1.89 Å (4 O), Zn at 2.14 Å (5 O), In at 2.27 Å (5 O); H at 1.286 Å", "C_Q_MHz": {"r²SCAN": 0.196, "LAK": 0.192, "HSE06": 0.197}, "η": {"r²SCAN": 0.06, "LAK": 0.06, "HSE06": 0.06}}, {"nucleus": "²H of atom 155", "is": "an H on metal", "neighbours_(and_how_many_O_each_metal_has)": "Zn at 1.68 Å (4 O), Zn at 1.80 Å (3 O); nearest O at 2.28 and 2.40 Å; H at 1.286 Å", "C_Q_MHz": {"r²SCAN": -0.048, "LAK": -0.049, "HSE06": -0.05}, "η": {"r²SCAN": 0.9, "LAK": 0.88, "HSE06": 0.89}}, {"nucleus": "¹⁷O of atom 110", "is": "a hydroxyl's O", "neighbours_(and_how_many_O_each_metal_has)": "Ga at 1.89 Å (4 O), Zn at 2.14 Å (5 O), In at 2.27 Å (5 O); H at 1.005 and 2.28 Å", "from_the_defect_Å": 1.0, "in_the_perfect_film": "Ga at 1.81 Å (4 O), Zn at 2.04 Å (5 O), In at 2.13 Å (5 O)", "moved_from_there_Å": 0.27, "in_the_perfect_film_in_r²SCAN": {"C_Q_MHz": -3.84, "η": 0.98}, "C_Q_MHz": {"r²SCAN": 3.9, "LAK": 3.96, "HSE06": 3.97}, "η": {"r²SCAN": 0.9, "LAK": 0.99, "HSE06": 0.88}}, {"nucleus": "⁶⁷Zn of atom 33", "is": "the nearest metal to an H on metal", "neighbours": "O at 1.96, 1.98, 2.07 and 2.24 Å; H at 1.68 Å; nearest metal Zn at 2.74 Å", "from_the_defect_Å": 1.68, "in_the_perfect_film": "O at 1.92, 1.99, 2.00 and 2.05 Å; nearest metal Zn at 3.04 Å", "moved_from_there_Å": 0.14, "in_the_perfect_film_in_r²SCAN": {"C_Q_MHz": 27.9, "η": 0.22}, "C_Q_MHz": {"r²SCAN": 11.8, "LAK": 12.2, "HSE06": 12.4}, "η": {"r²SCAN": 0.83, "LAK": 0.83, "HSE06": 0.82}}], "other_atoms_within_4_Å": {"columns": "the atom (and its neighbours), its distance from the defect in Å, C_Q in MHz in the perfect film in r²SCAN, the same here in r²SCAN, LAK and HSE06, and η here in r²SCAN", "rows": ["Zn 34 (3 O and 1 H, was 5 O) 1.80 16.5 -26.0 -26.2 -27.1 0.94", "Ga 15 (4 O) 2.34 -19.5 -20.3 -20.4 -21.4 0.21", "O 128 (GaZn3) 2.40 2.86 -3.14 -3.01 -3.25 0.46", "Zn 50 (5 O) 2.51 11.7 -8.7 -8.9 8.8 0.98", "In 0 (5 O) 2.68 -138 -196 -195 -206 0.82", "O 153 (GaZn2) 2.86 4.97 5.05 4.74 5.24 0.67", "O 89 (InGaZn2) 2.90 2.29 -2.53 -2.48 -2.61 0.87", "O 102 (Zn4) 2.97 -1.64 -1.94 -1.90 -1.96 0.29", "O 90 (InZn3) 2.98 -2.88 -2.44 -2.29 -2.60 0.72", "O 147 (Zn4) 3.12 1.16 1.77 1.75 1.78 0.63", "O 151 (In2Zn2) 3.15 3.94 4.24 3.88 4.48 0.82", "O 122 (InGa2Zn) 3.18 -1.93 -2.14 -2.06 -2.24 0.36", "Zn 39 (4 O) 3.20 -18.4 -14.5 -14.7 -15.1 0.94", "O 123 (GaZn2, was GaZn3) 3.25 -2.63 4.51 4.17 4.69 0.79", "Ga 20 (4 O, was 5 O) 3.27 27.8 30.1 30.6 31.3 0.87", "O 142 (Ga2Zn) 3.32 5.38 5.43 5.00 5.64 0.66", "Ga 10 (4 O) 3.43 -12.2 -12.6 -12.6 -13.0 0.96", "O 97 (InZn3) 3.43 -1.84 -1.67 -1.57 -1.79 0.91", "O 126 (In2Ga) 3.69 2.90 2.56 2.31 2.66 0.73", "O 99 (InGa2Zn) 3.71 -2.19 -2.29 -2.20 -2.39 0.77", "Zn 47 (4 O) 3.76 -18.8 -18.1 -18.2 -18.9 0.75", "Zn 52 (4 O, was 5 O) 3.91 32.4 47.6 48.6 47.6 0.08", "O 121 (InZn2) 3.95 1.85 1.89 1.81 2.01 0.73"]}, "run_times": ["r²SCAN ground state, with core levels and field gradients, in VASP, 2 runs (154 to 156 atoms): 466 to 549 s each on 16 vCPUs (AMD EPYC).", "LAK ground state, with core levels and field gradients, in VASP (156 atoms): 586 s on 16 vCPUs (AMD EPYC).", "HSE06 ground state, with core levels and field gradients, in VASP (156 atoms): 2,572 s on 16 vCPUs (AMD EPYC)."]}